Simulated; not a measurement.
{"formula": "Rb2PbCr2O8", "space_group": "R-3m", "property": "refractive index and optical absorption", "method": {"name": "r²SCAN by independent particles, moved to HSE06's gap, without excitons, local fields, phonons or spin–orbit coupling", "program": "dft", "known_error": "In our tests on 54 crystals with direct gaps over 1.2 eV, it missed the refractive index measured below the gap by 3% on average, while Abbe numbers were about a quarter too high, and absorption near the edge was often only half the measured."}, "notes": ["If p, d or f levels of Pb form a band edge, spin–orbit coupling mixes them, which can brighten a weak or forbidden transition, though not one that parity forbids, and can shrink the spread between polarisations.", "The chromate ion also absorbs light below this gap, by an excitation within the ion, so the gap is no edge of absorption. The onsets and the Abbe number are then too high, and the index too low.", "The onsets share the error of HSE06's gap. We have no test on chromates, and in our tests on 35 oxides of other early transition metals with wide gaps, HSE06 lay 1.0 eV above the measured edge of absorption on average.", "Coordinates of k are in the reciprocal axes of the conventional cell.", "The remaining notes are on the crystal's structure and ground state.", "In a chromate or an alkali metal's vanadate, the gap in r²SCAN can be too wide, as four were by 15 to 23% in our tests.", "With spin–orbit coupling a gap in r²SCAN is usually too narrow, so it needn't be nearer the real one than the gap without."], "caution": "Some of these results are doubtful; see the notes after them.", "values": {"refractive_index_at_long_wavelengths": 2.05, "electronic_permittivity": 4.21, "refractive_index_at_589_nm": 2.14, "refractive_index_at_589_nm_by_polarisation": {"across c": 2.16, "along c": 2.09}, "birefringence_at_long_wavelengths": 0.047, "birefringence_at_589_nm": 0.078, "abbe_number": 16, "onset_of_direct_absorption_at_1_per_μm_eV": 3.86, "onset_above_band_gap_eV": 0.23, "onset_of_direct_absorption_at_10_per_μm_eV": 3.89, "direct_absorption_at_589_nm_per_μm": 0, "efficiency_of_an_ideal_solar_cell_0.5_μm_thick_by_direct_absorption_percent": 0.1}, "structure": {"cell": {"a": 5.766, "c": 21.778}, "sites": [["Rb", "6c", 0, 0, 0.1979], ["Pb", "3a", 0, 0, 0], ["Cr", "6c", 0, 0, 0.3969], ["O", "6c", 0, 0, 0.3228], ["O", "18h", 0.1566, 0.8434, 0.5786]], "relaxed_in": "r²SCAN", "starting_structure": "a calculated one from the Materials Cloud three-dimensional crystals database, as copied in the data set Massive Atomic Diversity"}, "ground_state": {"method": "r²SCAN", "program": "dft", "energy_above_hull_meV_per_atom": 0, "magnetic_order": "none"}, "notes_on_the_results": {"notes": ["Every transition is moved up by 0.96 eV, which makes the least direct gap 3.86 eV, as in HSE06. The band gap in HSE06 is 3.63 eV, and without phonons nothing is absorbed between the two.", "The transition across r²SCAN's least direct gap, at a point near k = (0.05, 0.1, 1.47), is weak: its Kane energy 2|p|²/m is 0.56 eV, as a mean over polarisations (0.83 across c and 0.00 along c). The first transition at that point whose mean Kane energy is 1 eV or more lies 2.57 eV higher. But absorption is strong just above that gap, so the transition across the least direct gap doesn't describe the edge.", "Some polarisation reaches 1 per μm at 3.86 eV, and at 4.01 eV all of them do, a spread of 0.15 eV. By axis, it is first reached at 3.86 eV across c and 4.01 eV along c.", "Up to 11 eV, the mean ε₂, smoothed, has 6 peaks, of which the lowest in energy and the most prominent are 4.5 at 4.1 eV, 4.5 at 4.7 eV, 4.6 at 6.7 eV and 8.3 at 8.1 eV.", "Spin–orbit coupling, which is left out, narrows the least direct gap by 0.23 eV, and may move the onsets by as much."]}, "run_times": {"this_property": ["HSE06 single point with band energies (13 atoms, 50 k-points, bands at 4 k-points): 19 s on 16 vCPUs (AMD EPYC).", "r²SCAN single point with independent-particle optics, 2 runs (13 atoms, 108 k-points): 10 s (1 k-point for the optics, 32 empty bands) and 6.2 min (54 empty bands) on 4 vCPUs (AMD EPYC).", "Together these used 30 vCPU-minutes."]}}